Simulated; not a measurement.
{"formula": "CeNiSn", "space_group": "Pnma", "property": "electric field gradients and quadrupole couplings", "method": {"name": "r²SCAN", "program": "our DFT code", "known_error": "In our tests on 74 crystals, none a known magnet or with a U, 83 quadrupole couplings lay typically 10% from the measured ones, but small ones can be far off, and in four salts with nearly degenerate d orbitals Fe's Mössbauer splittings were mostly 1.6 to 3 times too large."}, "notes": ["The gradients are for atoms at rest. Vzz is the tensor's principal value of largest size. A coupling is the size of eQVzz/h, for the isotope's tabulated quadrupole moment Q (Stone, IAEA, INDC(NDS)-0833, 2021).", "Spin–orbit coupling is left out, which can move the gradients at and beside Ce and Sn. In our tests it moved some heavy elements' by next to nothing, and Bi's in Bi₂Se₃ by over half.", "The gradient at Ni is less sure than the known error says. In our repeats of gradients over 0.3 × 10²¹ V/m² that passed our other checks, our DFT code's and VASP's sizes differed by over a quarter at 17 of 48 sites of Ni and 12 of 44 of Ir, against 4% of all others.", "The remaining notes are on the crystal's structure and ground state.", "A real form can lie above another if it is made at high pressure or temperature. DFT can also misrank two forms, as r²SCAN puts rutile above anatase, and hcp Co above bcc.", "r²SCAN leaves the 4f electron of trivalent Ce at the Fermi level, which can make an insulator a metal. A partly filled 4f shell has several states in r²SCAN, and a calculation can end in one that is up to 0.1 eV per atom above the lowest.", "r²SCAN can give a metal moments that are too large, or that the real one lacks, and can choose the wrong order."], "caution": "Some of these results are doubtful; see the notes after them.", "structure": {"cell": {"a": 7.575, "b": 4.642, "c": 7.377}, "sites": [["Ce", "4c", 0.0264, 0.25, 0.1935], ["Ni", "4c", 0.312, 0.25, 0.9258], ["Sn", "4c", 0.1809, 0.25, 0.5973]], "relaxed_in": "r²SCAN", "starting_structure": "a measured one from the Crystallography Open Database"}, "values": {"sites": {"Ce": {"Vzz_1e21_V_per_m2": null}, "Ni": {"Vzz_1e21_V_per_m2": 2.53, "asymmetry": 0.75, "Vzz_axis": "towards a neighbouring Ce", "isotope": "61Ni", "quadrupole_coupling_size_MHz": 9.91, "highest_NQR_line_MHz": 5.39}, "Sn": {"Vzz_1e21_V_per_m2": 5.13, "asymmetry": 0.71}}}, "ground_state": {"method": "r²SCAN", "program": "our DFT code", "energy_above_hull_meV_per_atom": 27, "magnetic_order": "antiferromagnetic", "kind_of_order_is_decided_in_this_method": false}, "notes_on_the_results": {"notes": ["In 10²¹ V/m², Vzz comes out as +6.65 (asymmetry 0.34) at Ce. That isn't given as a value, since the f shell may be partly filled, and this calculation can't be relied on for which of its orbitals are filled.", "By Löwdin's projections, Ni's d orbitals hold 8.88 electrons, and dxy + dx²−y² − (dxz + dyz)/2 − dz² is +0.02, with z along the axis of Vzz. These counts move charge from anions to cations, so they compare only between sites with like neighbours, and to about 0.03 electron. A positive imbalance makes Vzz more positive, but uneven p orbitals, which aren't counted, often outweigh it.", "At Sn, a coarser mesh of k-points may change the gradient by up to a quarter, or by 0.04 × 10²¹ V/m² where it is small.", "The gradients are those of the magnetic state, whose order, uneven filling of the orbitals or slight distortion can give a site a gradient or an asymmetry that the structure's symmetry forbids. Where it makes a site's atoms differ, the largest is given. Vzz runs from +2.38 to +2.53 at Ni and from +4.88 to +5.13 at Sn. An NQR line leaves out the hyperfine field of that order, which would split it.", "The remaining notes are on the crystal's structure and ground state.", "The crystal lies 27 meV per atom above another structure of this formula, one built by analogy with a form of ThNiSn, in space group F-43m.", "The magnetic order is undecided, since the lowest states are too close to rank with confidence."]}, "run_times": {"this_property": ["Our DFT code, r²SCAN single point with electric field gradients, 2 runs (24 atoms, spin-polarised): 4.3 min (192 k-points) and 6.0 min (350 k-points) on 16 vCPUs (AMD EPYC).", "Our DFT code, r²SCAN single point (24 atoms, 192 k-points, spin-polarised): 5.5 min on 16 vCPUs (AMD EPYC).", "Together these used 4.2 vCPU-hours."]}}